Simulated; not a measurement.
{"formula": "Nb2PdSe4S2", "space_group": "C2/m", "property": "relaxed structure and formation energy", "method": {"name": "r²SCAN+rVV10", "program": "dft", "known_error": "On layered crystals in our tests, it missed measured formation enthalpies by 0.08 eV per atom and volumes by 1.9% on average. Its competing phases and elements may have used any of our builds. Put on one zero, their energies agreed within 0.13 meV per atom in nine of ten, but about one magnetic run in fifty ended in another state."}, "notes": ["A learned potential took the relaxation's first steps, and DFT finished it. No distortion of lower symmetry was looked for, except any that an order of spins or orbitals brings, so the crystal may be unstable against one.", "The hull is built from a list of measured and predicted phases of these elements, in the same method. Most of those were relaxed by a learned potential and then loosely by DFT, which in a few left the potential's cell as it was.", "In our tests the cohesive energies of 22 transition metals missed by 0.4 eV per atom on average, and a compound carries its elements' errors in proportion.", "The states at the Fermi level are averaged over about 0.1 eV.", "A label such as Se1 counts that element's sites, in the structure's order.", "Our list of phases has no other structure of this formula, so none was compared."], "structure": {"cell": {"a": 12.382, "b": 3.337, "c": 10.162, "beta": 114.88}, "sites": [["Pd", "2a", 0, 0, 0], ["Nb", "4i", 0.3241, 0, 0.7156], ["Se", "4i", 0.0015, 0, 0.2427], ["Se", "4i", 0.3402, 0, 0.4549], ["S", "4i", 0.2069, 0, 0.1236]], "relaxed_in": "r²SCAN+rVV10", "before_relaxation": {"source": "a calculated one from the Open Quantum Materials Database", "space_group": "C2/m", "cell": {"a": 13.32, "b": 3.357, "c": 10.703, "beta": 119.12}, "sites": [["Pd", "2a", 0, 0, 0], ["Nb", "4i", 0.3261, 0, 0.7141], ["Se", "4i", 0.0057, 0, 0.236], ["Se", "4i", 0.3357, 0, 0.463], ["S", "4i", 0.2017, 0, 0.1337]]}}, "values": {"formation_energy_eV_per_atom": -0.869, "energy_above_hull_meV_per_atom": 4, "cohesive_energy_eV_per_atom": 4.75, "band_gap_eV": 0.0, "states_at_fermi_level_per_eV_per_atom": 0.16, "unenhanced_sommerfeld_coefficient_mJ_per_K2_per_mol_of_atoms": 0.38, "density_g_per_cm3": 5.86, "volume_Å3_per_atom": 21.16, "magnetic_order": "none", "dimensions_of_bonding": 2, "is_polar": false, "nearest_neighbours_Å": {"Pd–S": 2.33, "Pd–Se": 2.46, "Nb–S": 2.48, "Nb–Se": 2.62}, "neighbours": {"Pd": "2 S at 2.33 Å, 2 Se at 2.46 Å and 4 Nb at 3.25 Å [PdS₂Se₂ square, angles 85 to 95°]", "Nb": "2 S at 2.48 Å, 5 Se (2 at 2.62, 2 at 2.64 and 1 at 2.74 Å) and 2 Pd at 3.25 Å", "Se1": "1 Pd at 2.46 Å and 2 Nb at 2.62 Å", "Se2": "3 Nb (2 at 2.64 and 1 at 2.74 Å)", "S": "1 Pd at 2.33 Å and 2 Nb at 2.48 Å"}, "shortest_distances_of_other_pairs_Å": {"Pd–Pd": 3.34, "Nb–Nb": 3.34}, "lowest_mixture_of_other_formulas": [{"formula": "Nb2Pd3Se8", "space_group": "Pbam", "share_of_atoms": 0.481, "formation_energy_eV_per_atom": -0.716, "structure_is_from": "the Materials Project"}, {"formula": "NbS2", "space_group": "P6_3/mmc", "share_of_atoms": 0.333, "formation_energy_eV_per_atom": -1.225, "structure_is_from": "the Materials Project"}, {"formula": "Nb2Se9", "space_group": "P-1", "share_of_atoms": 0.136, "formation_energy_eV_per_atom": -0.589, "structure_is_from": "the Materials Project"}, {"formula": "NbSe3", "space_group": "P2_1/m", "share_of_atoms": 0.049, "formation_energy_eV_per_atom": -0.801, "structure_is_from": "the Materials Project"}], "energy_above_that_mixture_meV_per_atom": 4}, "notes_on_the_results": {"notes": ["Through its 2 Se and 2 S, Pd shares edges with 4 Nb. Through its 5 Se and 2 S, Nb shares faces with 2 Nb, and edges with 2 Pd and 2 Nb.", "The strongest bonds, judged by their lengths, form layers, and the shortest contact between those is S–S at 3.53 Å.", "The formation energy is relative to fcc Pd (ferromagnetic in r²SCAN+rVV10, unlike the real metal; the moments lower that metal by about 10 meV per Pd atom), bcc Nb, trigonal Se and orthorhombic S₈.", "No lower state came from starting with parallel spins.", "It has no gap, as the valence and conduction bands overlap, by at least 0.45 eV."]}, "run_times": {"relaxation_and_ground_state": ["The learned potential PET-MAD, first guess at the structure, which DFT may not use (9 atoms): 13 s on 4 vCPUs (AMD EPYC).", "r²SCAN+rVV10 single point, 2 runs (9 atoms): 13 s (225 k-points, light settings) and 17 s (54 k-points, spin-polarised) on 4 vCPUs (AMD EPYC).", "r²SCAN+rVV10 single point, 2 runs (9 atoms, 225 k-points, spin-polarised, light settings): 5 to 11 s each on 16 vCPUs (AMD EPYC).", "r²SCAN+rVV10 relaxation, 3 runs (9 atoms): from 10 s (225 k-points, 2 steps) to 21 s (480 k-points, 6 steps) on 16 vCPUs (AMD EPYC), summing to 52 s.", "r²SCAN+rVV10 single point with band energies, 4 runs (9 atoms, 288 k-points): from 10 s (bands at 30 k-points) to 24 s (bands at 1,103 k-points) on 16 vCPUs (AMD EPYC), summing to 64 s.", "Together these used 38 vCPU-minutes."]}}